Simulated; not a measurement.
{"formula": "Zn2InSbO6", "space_group": "C2/c", "property": "orbital make-up of the electronic states", "method": {"name": "r²SCAN, with Löwdin's projections of the states", "program": "our DFT code", "known_error": "In our tests on 61 crystals, our DFT code and VASP agreed within 0.05 eV on a centre and 1 point on a share nine times in ten, but another choice of orbitals often changes a share by 10 to 60% of itself, and typically moves a centre by 0.1 eV, or by 0.3 for an early metal's d and 0.7 for a metal's p."}, "notes": ["Our DFT code projects the states on free atoms' orbitals, made orthogonal by Löwdin's method, and our own script averages over energy, so counts and shares are approximate.", "A shell's centre is the mean energy of the middle 80% of its filled states, over all its element's atoms, and its marks are the means around their 10% and 90% points. Its count includes its share of the bonds, so a formally empty shell has one too.", "What a shell has below the lowest energy that is counted, as in the 2s bands of N, O and F, is left out, so its count can be short.", "In our tests against measurement (in arXiv:1505.05245 and arXiv:2007.11150), r²SCAN put the d states of Zn and Cd 1.6 to 3.2 eV too high.", "Energies are from the valence-band top, and states are counted down to −12 eV, or −17 for Zn 3d, In 5s and Sb 5s. A shell may have gaps between its marks, so its centre is a mean and needn't be a level. Weight in a distant band can pull a mark far out, and the centre too.", "The shares of the highest filled and the lowest empty state are means over any states that are degenerate with them. Those within 0.3 eV can differ, since a flatter band nearby can outweigh that state.", "These states are calculated without spin–orbit coupling, which would split In 5p and Sb 5p.", "The remaining notes are on the crystal's structure and ground state.", "The gap of an oxide of Zn, Cd, In or tetravalent Sn in r²SCAN is often half the real one."], "caution": "Some of these results are doubtful; see the notes after them.", "structure": {"cell": {"a": 10.966, "b": 9.045, "c": 5.842, "beta": 112.13}, "sites": [["Zn", "8f", 0.2037, 0.0707, 0.1491], ["In", "4e", 0, 0.4015, 0.25], ["Sb", "4e", 0, 0.7665, 0.25], ["O", "8f", 0.0919, 0.2457, 0.1104], ["O", "8f", 0.1054, 0.4092, 0.6771], ["O", "8f", 0.1405, 0.0907, 0.7842]], "relaxed_in": "r²SCAN", "starting_structure": "a calculated one from the Alexandria database"}, "values": {"filled_shells": {"Zn 3d": {"electrons_per_atom": 9.9, "centre_eV": -4.21, "lower_mark_eV": -5.4, "upper_mark_eV": -1.9}, "In 5s": {"electrons_per_atom": 0.6, "centre_eV": -5.29, "lower_mark_eV": -6.6, "upper_mark_eV": -2.9}, "In 5p": {"electrons_per_atom": 0.7, "centre_eV": -3.58, "lower_mark_eV": -5.6, "upper_mark_eV": -1.6}, "Sb 5s": {"electrons_per_atom": 0.7, "centre_eV": -8.01, "lower_mark_eV": -8.3, "upper_mark_eV": -5.5}, "Sb 5p": {"electrons_per_atom": 1.1, "centre_eV": -4.53, "lower_mark_eV": -5.9, "upper_mark_eV": -2.4}, "O 2p": {"electrons_per_atom": 5.1, "centre_eV": -2.57, "lower_mark_eV": -5.7, "upper_mark_eV": -0.5}}, "shares_within_0.3_eV_of_the_valence_band_top_percent": {"O 2p": 85, "Zn 3d": 12, "the rest": 2}, "shares_within_0.3_eV_of_the_conduction_band_bottom_percent": {"In 5s": 19, "Sb 5s": 13, "O 2p": 13, "Zn 3d": 1, "In 5p": 1, "the rest": 54}, "shares_of_the_highest_filled_state_percent": {"O 2p": 84, "Zn 3d": 13, "the rest": 2}, "shares_of_the_lowest_empty_state_percent": {"In 5s": 20, "Sb 5s": 13, "O 2p": 8, "Zn 3d": 1, "the rest": 59}}, "ground_state": {"method": "r²SCAN", "program": "our DFT code", "energy_above_hull_meV_per_atom": 91, "magnetic_order": "none"}, "notes_on_the_results": {"notes": ["The rest of the states lies in shells that aren't named, such as most elements' outer s, or in no orbital, as between the atoms. At the conduction-band bottom it is so large that the named shells are a poor description. Most metals' empty p shells aren't projected on, so their neighbours' counts and shares take in part of that weight."]}, "run_times": {"this_property": ["Our DFT code, r²SCAN single point with density of states (20 atoms, 80 k-points, 640-point k-mesh for the density of states): 40 s on 16 vCPUs (AMD EPYC)."]}}